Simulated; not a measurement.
{"formula": "SrCaMgAsP", "space_group": "Cmc2_1", "property": "spin–orbit splittings at the band edges", "method": {"name": "r²SCAN with spin–orbit coupling", "program": "dft", "known_error": "In our tests on 11 semiconductors with no atom heavier than tellurium, r²SCAN's split-off energies were typically 5% under the measured ones (in Carrier and Wei, arXiv:cond-mat/0403409), while its gaps are usually too narrow, and its spin splittings have had only one test against measurement (Sakano et al., arXiv:1205.3005)."}, "notes": ["The bands, and so the gap, were made self-consistent with spin–orbit coupling, with no atom moved.", "Coordinates of k are in the reciprocal axes of the conventional cell.", "The remaining notes are on the crystal's structure and ground state.", "The gap in r²SCAN+rVV10 is typically 20 to 30% too narrow, by our tests."], "values": {"r²SCAN_gap_without_the_coupling_eV": 1.3, "r²SCAN_gap_with_the_coupling_eV": 1.29, "valence_top_at": "near k = (0.03, 0, 0)", "conduction_bottom_at": "zone-boundary point k = (0, 1, 0)", "valence_split_off_energy_eV": 0.16, "valence_spin_splitting_meV": 11, "valence_spin_splitting_coefficient_α_eV_Å": 0.16, "conduction_spin_splitting_meV": 0, "conduction_spin_splitting_coefficient_α_eV_Å": "under 0.05"}, "structure": {"cell": {"a": 4.328, "b": 16.911, "c": 6.91}, "sites": [["Sr", "4a", 0, 0.1967, 0], ["Ca", "4a", 0, 0.0266, 0.2957], ["Mg", "4a", 0, 0.4052, 0.1354], ["As", "4a", 0, 0.1697, 0.5337], ["P", "4a", 0, 0.4443, 0.5052]], "relaxed_in": "r²SCAN+rVV10", "starting_structure": "a calculated one from the Open Quantum Materials Database"}, "ground_state": {"method": "r²SCAN+rVV10", "program": "dft", "energy_above_hull_meV_per_atom": 1, "magnetic_order": "none"}, "notes_on_the_results": {"notes": ["Without the coupling, the valence edge at Γ has three levels within 297 meV. With it, the second pair of levels there lies 231 meV lower than the first, and the third 362 meV lower. That fits one threefold level which the crystal field has split, with a split-off energy of 160 meV, though the levels' orbitals weren't examined.", "Without the coupling, the conduction edge isn't a threefold level that lies clear of the other bands, so it gets no split-off energy.", "Spins at the valence edge: the band's two branches lie 11 meV apart. The edge lies 0.040 Å⁻¹ from Γ, where time reversal makes them meet, and 2.0 meV higher than the band there. Near Γ they part by 2αk, with a linear coefficient α of 0.16 eV Å along [1 0 0], 0.06 along [0 1 0], and next to nothing at right angles to both. The spins mix Rashba's pattern with Dresselhaus's. Their component along any one axis makes up at most 89% of their squared length, with each direction of k weighted by its splitting squared. Rashba's pattern makes up 18% of the spins' squared length, with the same weights.", "Spins at the conduction edge: the band's two branches lie within 1 meV of each other. Near the zone-boundary point k = (0, 1, 0) they have no splitting that is linear in k, or one with a coefficient under 0.05 eV Å. The fit gives about 0.008, which is too small to be resolved here."]}, "run_times": {"this_property": ["r²SCAN single point, 2 runs (10 atoms): 11 s (48 k-points) and 28 s (162 k-points) on 4 vCPUs (AMD EPYC).", "r²SCAN single point with band energies, 3 runs (10 atoms, 48 k-points): from 17 s (bands at 16 k-points) to 31 s (bands at 63 k-points) on 4 vCPUs (AMD EPYC), summing to 65 s.", "r²SCAN+SOC single point with band energies (10 atoms, 48 k-points, with a search for the band edges over many further k-points): 40 s on 16 vCPUs (AMD EPYC).", "Together these used 18 vCPU-minutes."]}}